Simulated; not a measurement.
{"formula": "MgIr2Cu", "space_group": "C2/m", "property": "optical response and colour of a metal", "method": {"name": "r²SCAN", "program": "dft", "known_error": "In our tests on 21 metals, its reflectance near 633 nm missed the measured one by 4 percentage points in the median, but by 19 to 28 in copper, TiN and AuAl₂, and in an earlier test by 38 in VN."}, "notes": ["The spectrum is that of independent particles, without local fields or spin–orbit coupling. The free electrons' damping isn't calculated, but taken as 0.1 eV. The transitions between bands are smeared by 0.1 eV, and their lifetimes, which would smooth peaks and dips, are left out.", "A reflectance is a flat surface's at normal incidence, and the colour is that of its mirror reflection in daylight. They and ε are means over polarisations. The film is free-standing and has that mean ε, and the sunlight is AM1.5G. The sphere is far smaller than the wavelength, and a value for a range is a mean over photon energy.", "r²SCAN puts the filled d bands of Cu too high, so any transitions from them begin too low, in a true metal by some tenths of an eV.", "The lowest plasmon is taken as the first energy at which ε₁ rises through zero with an ε₂ under 2, or under 5 if that zero is sharp. The strongest peak of energy loss can lie far higher. Over 8 eV ε₁ often grazes zero, so the plasmon can be many eV wide, and another zero could have counted. Its energy hasn't been tested against measurement."], "caution": "The crystal's structure or ground state is in some doubt; see the notes after the results.", "structure": {"cell": {"a": 8.756, "b": 2.744, "c": 4.765, "beta": 100.75}, "sites": [["Mg", "2a", 0, 0, 0], ["Ir", "4i", 0.2452, 0, 0.7361], ["Cu", "2d", 0, 0.5, 0.5]], "relaxed_in": "r²SCAN", "starting_structure": "a calculated one from the Alexandria database"}, "values": {"unscreened_plasma_energy_of_free_electrons_eV": 4.85, "least_unscreened_plasma_energy_over_polarisations_eV": 2.88, "polarisation_of_plasmon_and_onset": "in the direction in which the crystal conducts best", "lowest_plasmon_eV": 15.04, "interband_onset_eV": null, "reflectance_percent": {"450 nm": 61, "550 nm": 58, "633 nm": 63, "650 nm": 63}, "permittivity_at_633_nm": {"ε1": -6.1, "ε2": 27}, "interband_ε2": {"0.5 eV": 40, "0.75 eV": 33, "1 eV": 35, "1.25 eV": 31, "1.5 eV": 30, "2 eV": 26, "3 eV": 14, "5 eV": 6.2}, "plasmonic_quality_−ε1/ε2_at_633_nm": 0.22, "colour_CIELAB": {"L*": 81, "a*": 3, "b*": -1, "C*": 3}, "sunlight_absorbed_by_an_opaque_piece_percent": 38, "daylight_through_a_10_nm_film_percent": 19, "width_of_hyperbolic_range_eV": 0.0, "absorption_of_a_small_sphere_in_water_um2_per_um3": {"400 to 700 nm": 13, "700 to 1350 nm": 4.4}, "mean_interband_ε2_from_800_to_2500_nm": 33}, "ground_state": {"method": "r²SCAN", "program": "dft", "energy_above_hull_meV_per_atom": 122, "magnetic_order": "none"}, "notes_on_the_results": {"notes": ["The free electrons' plasma energy is 4.85 eV (6.3 along b, 4.8 along c and 2.9 perpendicular to the bc plane). The plasmon is given for light polarised in the direction in which the crystal conducts best. That polarisation's ε₁ first rises through zero at 1.33 eV, but with an ε₂ of 16 that is too damped to count as a plasmon. The lowest zero that is sharp, or has little loss, is the plasmon at 15.04 eV.", "For light polarised in the direction in which the crystal conducts best, the ε₂ of the transitions between bands is already over 1 at 0.3 eV, the lowest energy that is looked at, so no onset is given. A clear window, in which it stays under 1 just above the plasmon, is looked for only where the plasmon lies under 5 eV.", "At 633 nm, depending on the polarisation, the reflectance runs from 62 to 65%, a contrast of 3 points.", "The absorption of a small sphere of it in water has no strong, clear peak between 0.5 and 5 eV, but rises to 68 μm² per μm³ by 5 eV. The sphere's plasmon needs ε₁ near −3.5 and a small ε₂.", "From 5.87 eV to 7.32 eV, ε₁ is negative for one polarisation and positive for another, and that is the widest of several such stretches. But to count as hyperbolic it has to be larger in size than ε₂ in both, and no such range is 0.05 eV wide. Within that stretch it comes nearest at 6.65 eV, where ε is −0.91 + 5.6i nearly perpendicular to the bc plane and 1.1 + 7.0i at 4° from c.", "The remaining notes are on the crystal's structure and ground state.", "Spin–orbit coupling takes the ground state's density of states at the Fermi level from 0.74 to 0.50 per eV per atom. So large a change may come from a sharp peak, and is then unreliable."]}, "run_times": {"this_property": ["r²SCAN single point with independent-particle optics (4 atoms, 1,024 k-points, 63 bands, k·p interpolation between the k-points): 2.1 min on 4 vCPUs (Intel Xeon)."]}}